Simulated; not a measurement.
{"formula": "GaP", "space_group": "F-43m", "property": "relaxed structure and ground state", "method": {"name": "PBEsol", "program": "dft", "in_general": "The crystal is relaxed with density functional theory in a plane-wave PAW code, using PBEsol, a GGA functional, with spin. DFT starts from a learned potential's guess (PET-MAD or PET-OMat) where that lies near the starting structure, and from the starting structure too where the guess goes far. A few collinear magnetic orders are tried wherever a moment survives, and the relaxation keeps the starting symmetry unless such an order lowers it. All this is at 0 K, for perfectly ordered crystals, without zero-point energy, spin–orbit coupling, a Hubbard U or long-range dispersion forces."}, "values": {"volume_Å3_per_atom": 20.11, "density_g_per_cm3": 4.16, "formation_energy_eV_per_atom": -0.409, "band_gap_eV": 1.45, "least_direct_gap_eV": 1.79, "magnetic_order": "none"}, "structure": {"cell": {"a": 5.439}, "sites": [["Ga", "4a", 0, 0, 0], ["P", "4c", 0.25, 0.25, 0.25]], "relaxed_in": "PBEsol", "starting_structure": "a measured one from the Crystallography Open Database", "before_relaxation": {"space_group": "F-43m", "cell": {"a": 5.45}, "sites": [["Ga", "4a", 0, 0, 0], ["P", "4c", 0.25, 0.25, 0.25]]}}, "measured": ["Measured at an unlisted temperature: a = 5.450 Å (Wyckoff, Crystal Structures, volume 1, 1963; COD 9008846). The relaxed volume is 0.6% smaller."], "notes_on_the_results": {"notes": ["Relaxed GaP: space group F-43m, 2 atoms in the primitive cell, 20.11 Å³ per atom, 4.16 g/cm³", "Neighbours: Ga has 4 P at 2.36 Å [GaP₄ tetrahedron]. P has 4 Ga at 2.36 Å. The shortest Ga–Ga distance is 3.85 Å.", "Formation energy: −0.409 eV per atom, from α-Ga (space group Cmce) and black P (space group Cmce; measured enthalpies start from red P or else from white P, which lies higher).", "Magnetism: no moments survive from a start with parallel spins.", "Band gap (PBEsol): 1.45 eV, indirect, from Γ to a point near k = (0.85, 0, 0). The least direct gap is 1.79 eV, at Γ. Here k is in the reciprocal axes of the conventional cell."]}, "run_times": {"this_calculation": ["PBEsol single point, 2 runs (2 atoms): 1 s (6×6×6 k-mesh, spin-polarised) and 1 s (1,024 k-points) on 4 vCPUs (Intel Xeon).", "PBEsol relaxation (2 atoms, 6×6×6 k-mesh, 4 steps): 2 s on 4 vCPUs (Intel Xeon).", "PBEsol single point with band energies, 3 runs (2 atoms, 6×6×6 k-mesh): from 1 s (bands at 8 k-points) to 3 s (bands at 68 k-points) on 4 vCPUs (Intel Xeon), summing to 5 s.", "Together these used 36 vCPU-seconds."]}}